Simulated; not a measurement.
{"formula": "ZnRhF5", "space_group": "C2/c", "property": "point defect", "of": {"defect": "interstitial F"}, "method": {"name": "r²SCAN supercell at one k-point, searched from several starting structures in PBEsol, corrected for its size, and set against HSE06's band edges", "program": "VASP 6.6.1, with our DFT code for the band edges and the permittivity, and pydefect 0.10.1 for the correction"}, "notes": ["Charges from +1 to −1 were calculated, in a supercell of 70 atoms whose images lie 9.7 Å apart. There, at one mean-value k-point, away from Γ, VASP relaxed eight defect structures with PBEsol, and then, with r²SCAN, the best at each charge that the defect held. A relaxation stops, often at its first step in the second functional, once it is predicted to gain under 4 meV more in the first or 8 meV in the second, and that gain is counted. One that runs out of steps may have up to 50 meV left. The size correction (after Kumagai and Oba) uses a static permittivity of 5.1 to 12.5 by axis.", "Only its likeliest places were calculated, so a lower one may have been missed. Only the nearest neighbours are listed, so longer bonds may be left out.", "The remaining notes are on the crystal's structure and ground state.", "In our tests on compounds of Rh, Ir, Pd, Pt or Au with oxygen or a halogen, the gap in r²SCAN was typically 30 to 50% narrower than HSE06's, which may itself be too wide."], "caution": "Some of these results are doubtful; see the notes after them.", "structure": {"cell": {"a": 8.333, "b": 6.293, "c": 7.351, "beta": 114.21}, "sites": [["Zn", "4e", 0, 0.4811, 0.25], ["Rh", "4a", 0, 0, 0], ["F", "4e", 0, 0.1179, 0.25], ["F", "8f", -0.035, 0.3059, 0.5337], ["F", "8f", 0.2482, 0.5662, 0.8546]], "relaxed_in": "r²SCAN", "starting_structure": "a calculated one from the Alexandria database"}, "values": {"stable_charges": null, "transition_levels": null, "formation_energy_with_fermi_level_at_valence_band_top_eV": null, "formation_energy_with_fermi_level_in_mid_gap_eV": null}, "ground_state": {"method": "r²SCAN", "program": "our DFT code", "energy_above_hull_meV_per_atom": 71, "magnetic_order": "none"}, "notes_on_the_results": {"notes": ["The band edges are HSE06's, by our DFT code, 3.2 eV apart. Aligned by the mean electrostatic potential, HSE06's valence-band top lies 1.28 eV below r²SCAN's, and its conduction-band bottom 0.65 eV above r²SCAN's, whose gap is 1.29 eV with the supercell's settings. Unless it is said below, a deep level stays put while those edges move, so its depth changes by that edge's shift.", "The defect's levels aren't settled, since at a charge of +1 the whole cell rearranged. Started from the same rearrangement, the perfect supercell gains nothing that matters in PBEsol, so the rearrangement is the defect's own, and reaches too far for this cell.", "The study goes on without counting those runs of the defect, so none of the numbers below is settled. That leaves no calculated state at a charge of +1, though one there may be stable. It may lie far lower, so any formation energy below may be far too high, and any charge beyond those that were calculated is a guess. As the Fermi level rises through the gap, the defect's charge goes from 0 to −1. (0/−1) lies 1.40 eV above the valence-band top and 1.83 eV below the conduction-band bottom: its hole traps itself on a single Rh (one with 6 F neighbours). That comes from the closed shell's own orbital, counted from the band edge, which avoids the self-interaction that spreads such a carrier. This level moves with that edge, so HSE06's shift is no part of its depth.", "At a charge of −1, it has 1 Zn at 1.89 Å, and one F atom has moved 0.8 Å away from it. At a charge of 0 the defect has the trapped hole. 63% of its orbital is on one Rh, with 20% on one F nearby. The Rh's 6 bonds to F, of 1.96 to 2.03 Å, shorten by between 0.00 and 0.04 Å. Farther out, one F at 2.67 Å moves most, by 0.34 Å inwards.", "Formation energy, not settled: 1.32 eV with the Fermi level in mid-gap (1.53 eV at the valence-band top and −0.29 eV at the conduction-band bottom), under the conditions of growth that favour the defect most, with a chemical potential, counted from the element at 0 K, of −1.35 eV for F, in equilibrium with solid RhF₃ from the Materials Project, solid ZnF₂ from the Materials Project and solid ZnRhF₆ from the Materials Project. Under the conditions that favour it least, it costs 1.06 eV more. Where the energy is below zero, the defect would form until it had moved the Fermi level. These energies put the crystal 71 meV per atom above its competing phases of other formulas, so it is taken as level with them, which narrows the chemical potentials' range or fixes them.", "At a charge of 0 the defect can capture an electron from the conduction-band bottom, which frees 1.83 eV. Its luminescence isn't settled, since its levels aren't, so these numbers are only for information. The atoms then move, by 3.7 amu^½ Å in mass-weighted distance, and give 0.83 eV to phonons, so the emission peaks at 1.00 eV. Of that relaxation, 0.33 eV is the correction for the cell's size, mostly for the ions' polarisation beyond it. The motion and its forces are only those within the cell. By the forces that set off that motion, the phonons' mean energy is 47 meV, and so the Huang–Rhys factor is 18. That makes the band 0.46 eV wide at half its height in the cold, and 0.55 eV at 300 K. The two states' parabolas cross 0.30 eV up, which is the classical barrier to capture without light. Any error in HSE06's gap passes into these energies.", "At a charge of +1 at least one starting structure didn't settle, or rearranged the whole cell, and is left out.", "The remaining notes are on the crystal's structure and ground state.", "The crystal's relaxation moved far from the starting structure."], "on_the_method": {"known_error": "This sort of defect wasn't checked systematically, but donors' levels deeper than 0.1 eV were 0.4 eV from measured ones on average, and anion vacancies' 0.6 eV; formation energies were 0.5 eV off for Schottky and Frenkel pairs, nearly all in halides, and a like calculation of neutral oxygen vacancies was 0.8 eV off."}}, "run_times": {"this_property": ["Our DFT code, r²SCAN single point (14 atoms, 63 k-points): 5 s on 4 vCPUs (AMD EPYC).", "Our DFT code, HSE06 single point with band energies (14 atoms, 98 k-points, bands at 2 k-points): 72 s on 16 vCPUs (Intel Xeon).", "Our DFT code, r²SCAN single point with band energies (14 atoms, 128 k-points, bands at 4 k-points): 7 s on 4 vCPUs (AMD EPYC).", "Our DFT code, r²SCAN DFPT Γ-point phonons, permittivity and Born charges with their ground state (14 atoms, 147 k-points, further k-points of its own for the field's response): 86 s on 16 vCPUs (Intel Xeon).", "pydefect, finite-size charge corrections, 18 runs: 2 to 5 s each on 4 vCPUs, summing to 55 s.", "Its runs, timed or not, include those on the perfect crystal, and any on an element, but not those behind its hull of competing phases."]}}